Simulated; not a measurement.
{"formula": "RbZnInI4", "space_group": "P2_1/m", "property": "orbital make-up of the electronic states", "method": {"name": "r²SCAN+rVV10, with Löwdin's projections of the states", "program": "our DFT code", "known_error": "In our tests on 61 crystals, our DFT code and VASP agreed within 0.05 eV on a centre and 1 point on a share nine times in ten, but another choice of orbitals often changes a share by 10 to 60% of itself, and typically moves a centre by 0.1 eV, or by 0.3 for an early metal's d and 0.7 for a metal's p."}, "notes": ["Our DFT code projects the states on free atoms' orbitals, made orthogonal by Löwdin's method, and our own script averages over energy, so counts and shares are approximate.", "A shell's centre is the mean energy of the middle 80% of its filled states, over all its element's atoms, and its marks are the means around their 10% and 90% points. Its count includes its share of the bonds, so a formally empty shell has one too.", "In our tests against measurement (in arXiv:1505.05245 and arXiv:2007.11150), r²SCAN put the d states of Zn and Cd 1.6 to 3.2 eV too high.", "Energies are from the valence-band top, and states are counted down to −17 eV. A shell may have gaps between its marks, so its centre is a mean and needn't be a level. Weight in a distant band can pull a mark far out, and the centre too.", "The shares of the highest filled and the lowest empty state are means over any states that are degenerate with them. Those within 0.3 eV can differ, since a flatter band nearby can outweigh that state.", "The rest of the states lies in shells that aren't named, such as most elements' outer s, or in no orbital, as between the atoms. At the lowest empty state it is so large that the named shells are a poor description. Most metals' empty p shells aren't projected on, so their neighbours' counts and shares take in part of that weight.", "These states are calculated without spin–orbit coupling, which would split I 5p, In 5p and Rb 4p.", "The remaining notes are on the crystal's structure and ground state.", "The gap of a halide in r²SCAN+rVV10 is typically 25 to 35% too narrow, by our tests.", "With spin–orbit coupling a gap in r²SCAN+rVV10 is usually too narrow, so it needn't be nearer the real one than the gap without."], "structure": {"cell": {"a": 7.558, "b": 7.926, "c": 9.888, "beta": 109.14}, "sites": [["Rb", "2e", 0.1985, 0.25, 0.0392], ["Zn", "2e", 0.7873, 0.25, 0.2177], ["In", "2e", 0.2664, 0.25, 0.5739], ["I", "2e", 0.5714, 0.25, 0.3729], ["I", "2e", 0.6291, 0.25, 0.9397], ["I", "4f", 0.0208, 0.5053, 0.2896]], "relaxed_in": "r²SCAN+rVV10", "starting_structure": "a calculated one from the Alexandria database"}, "values": {"filled_shells": {"Rb 4p": {"electrons_per_atom": 6.0, "centre_eV": -10.23, "lower_mark_eV": -10.3, "upper_mark_eV": -10.2}, "Zn 3d": {"electrons_per_atom": 10.0, "centre_eV": -6.29, "lower_mark_eV": -6.4, "upper_mark_eV": -6.2}, "In 5s": {"electrons_per_atom": 2.0, "centre_eV": -2.46, "lower_mark_eV": -4.2, "upper_mark_eV": -0.2}, "In 5p": {"electrons_per_atom": 0.9, "centre_eV": null, "lower_mark_eV": null, "upper_mark_eV": -1.0}, "I 5p": {"electrons_per_atom": 5.5, "centre_eV": -1.54, "lower_mark_eV": -3.4, "upper_mark_eV": -0.5}}, "shares_within_0.3_eV_of_the_valence_band_top_percent": {"I 5p": 65, "In 5s": 30, "In 5p": 1, "Zn 3d": 1, "the rest": 2}, "shares_within_0.3_eV_of_the_conduction_band_bottom_percent": {"In 5p": 48, "I 5p": 14, "In 5s": 1, "the rest": 37}, "shares_of_the_highest_filled_state_percent": {"I 5p": 64, "In 5s": 33, "In 5p": 1, "Zn 3d": 1, "the rest": 2}, "shares_of_the_lowest_empty_state_percent": {"In 5p": 46, "I 5p": 14, "the rest": 40}}, "ground_state": {"method": "r²SCAN+rVV10", "program": "our DFT code", "energy_above_hull_meV_per_atom": 17, "magnetic_order": "none"}, "notes_on_the_results": {"notes": ["Part of In 5p lies far down, among the s bands, which pull its lower mark down to −12.0 eV, and can pull its centre too, which comes out at −3.54 eV, so neither is given as a value.", "The highest energy at which Rb 4p holds most of the states is −10.17 eV, and the next band begins 3.80 eV above that."]}, "run_times": {"this_property": ["Our DFT code, r²SCAN+rVV10 single point with density of states (14 atoms, 48 k-points, 336-point k-mesh for the density of states): 2.1 min on 16 vCPUs (Intel Xeon)."]}}